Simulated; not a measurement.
{"formula": "CdThTeO6", "space_group": "P-31c", "property": "relaxed structure and formation energy", "method": {"name": "r²SCAN", "program": "our DFT code", "known_error": "On oxides and halides in our tests, it missed measured formation enthalpies by 0.07 eV per atom and volumes by 1% on average. Its competing phases and elements may have used any of our builds. Put on one zero, their energies agreed within 0.13 meV per atom in nine of ten, but about one magnetic run in fifty ended in another state."}, "notes": ["A learned potential took the relaxation's first steps, and DFT finished it. No distortion of lower symmetry was looked for, except any that an order of spins or orbitals brings, so the crystal may be unstable against one.", "The values with spin–orbit coupling rest on a further run, with no atom moved. All the others leave it out. In our tests on ThN and ThTe, the coupling raised the formation energy by 0.01 eV per atom in our DFT code, but by 0.06 and 0.03 in VASP.", "The hull is built from a list of measured and predicted phases of these elements, in the same method. Most of those were relaxed by a learned potential and then loosely by DFT, which in a few left the potential's cell as it was.", "In our tests the cohesive energies of Th to Cm missed by up to 1 eV per atom.", "The formation energy is relative to hcp Cd, fcc Th, trigonal Te and O₂ molecules.", "Our list of phases has no other structure of this formula, so none was compared.", "Thorium has no stable isotope, so this crystal is radioactive.", "The gap in r²SCAN is typically 20 to 30% too narrow, by our tests."], "structure": {"cell": {"a": 5.487, "c": 9.741}, "sites": [["Cd", "2c", "1/3", "2/3", 0.25], ["Th", "2b", 0, 0, 0], ["Te", "2d", "2/3", "1/3", 0.25], ["O", "12i", 0.0496, 0.3735, 0.6363]], "relaxed_in": "r²SCAN", "before_relaxation": {"source": "a calculated one from the Alexandria database", "space_group": "P-31c", "cell": {"a": 5.545, "c": 9.805}, "sites": [["Cd", "2c", "1/3", "2/3", 0.25], ["Th", "2b", 0, 0, 0], ["Te", "2d", "2/3", "1/3", 0.25], ["O", "12i", 0.0502, 0.3714, 0.6353]]}}, "values": {"formation_energy_eV_per_atom": -2.164, "energy_above_hull_meV_per_atom": 27, "cohesive_energy_eV_per_atom": 5.09, "band_gap_eV": 3.52, "gap_is_direct": false, "least_direct_gap_eV": 3.63, "density_g_per_cm3": 7.43, "volume_Å3_per_atom": 14.11, "magnetic_order": "none", "formation_energy_with_spin_orbit_eV_per_atom": -2.156, "band_gap_with_spin_orbit_eV": 3.5, "least_direct_gap_with_spin_orbit_eV": 3.56, "dimensions_of_bonding": 3, "is_polar": false, "nearest_neighbours_Å": {"Te–O": 1.93, "Cd–O": 2.29, "Th–O": 2.34}, "neighbours": {"Cd": "6 O at 2.29 Å [CdO₆ octahedron, angles 75 to 99°]", "Th": "6 O at 2.34 Å [ThO₆ octahedron]", "Te": "6 O at 1.93 Å [TeO₆ octahedron]", "O": "1 Te at 1.93 Å, 1 Cd at 2.29 Å and 1 Th at 2.34 Å"}, "shortest_distances_of_other_pairs_Å": {"Cd–Th": 4.0}, "lowest_mixture_of_other_formulas": [{"formula": "CdTeO4", "space_group": "Pbcn", "share_of_atoms": 0.667, "formation_energy_eV_per_atom": -1.19, "structure_is_by_analogy": true}, {"formula": "ThO2", "space_group": "Fm-3m", "share_of_atoms": 0.333, "formation_energy_eV_per_atom": -4.194, "structure_is_from": "the Materials Project"}], "energy_above_that_mixture_meV_per_atom": 27}, "notes_on_the_results": {"notes": ["Through its 6 O, Cd shares edges with 3 Te, and corners with 6 Th. Through its 6 O, Th shares corners with 6 Cd and 6 Te. Through its 6 O, Te shares edges with 3 Cd, and corners with 6 Th.", "No moments survive from a start with parallel spins.", "The band gap is indirect, from a point near k = (0.17, 0.13, 0.13) to Γ. The least direct gap lies at Γ. Here k is in the reciprocal axes of the conventional cell."]}, "run_times": {"relaxation_and_ground_state": ["The learned potential PET-MAD, first guess at the structure, which DFT may not use (18 atoms): 15 s on 4 vCPUs (AMD EPYC).", "Our DFT code, r²SCAN single point, 3 runs (18 atoms): from 7 s (32 k-points) to 18 s (196 k-points) on 4 vCPUs (Intel Xeon), summing to 43 s.", "Our DFT code, r²SCAN relaxation (18 atoms, 48 k-points, 5 steps): 20 s on 4 vCPUs (Intel Xeon).", "Our DFT code, r²SCAN single point with band energies (18 atoms, 48 k-points, bands at 52 k-points): 15 s on 16 vCPUs (Intel Xeon).", "Our DFT code, r²SCAN single point with band energies (18 atoms, 48 k-points, bands at 15 k-points): 12 s on 4 vCPUs (Intel Xeon).", "Our DFT code, r²SCAN+SOC single point with band energies (18 atoms, 32 k-points, bands at 10 k-points): 15 s on 16 vCPUs (Intel Xeon).", "Together these used 14 vCPU-minutes."]}}